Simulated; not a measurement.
{"formula": "Cs2SnI2Cl4", "space_group": "I4/mmm", "property": "electric field gradients and quadrupole couplings", "method": {"name": "r²SCAN+rVV10", "program": "dft", "known_error": "In our tests on 74 crystals, 83 quadrupole couplings of various elements lay typically 10% from the measured ones, and within 25% four times in five, though small ones can be far off."}, "notes": ["The gradients are for atoms at rest. Vzz is the tensor's principal value of largest size. A coupling is the size of eQVzz/h, for the isotope's tabulated quadrupole moment Q (Stone, IAEA, INDC(NDS)-0833, 2021).", "Spin–orbit coupling is left out, which can move the gradients at and beside Sn and I. In our tests it moved some heavy elements' by next to nothing, and Bi's in Bi₂Se₃ by over half.", "The remaining notes are on the crystal's structure and ground state.", "The gap of a halide in r²SCAN+rVV10 is typically 25 to 35% too narrow, by our tests.", "With spin–orbit coupling a gap in r²SCAN+rVV10 is usually too narrow, so it needn't be nearer the real one than the gap without."], "structure": {"cell": {"a": 7.911, "c": 10}, "sites": [["Cs", "4d", 0, 0.5, 0.25], ["Sn", "2a", 0, 0, 0], ["I", "4e", 0, 0, 0.2818], ["Cl", "8h", 0.2212, 0.2212, 0]], "relaxed_in": "r²SCAN+rVV10", "starting_structure": "a calculated one, made by putting other elements into a structure from the Materials Project or the Crystallography Open Database and relaxing it with the learned potential PET-OMat"}, "values": {"sites": {"Cs": {"Vzz_1e21_V_per_m2": 2.21, "asymmetry": 0.0, "isotope": "133Cs", "quadrupole_coupling_size_MHz": 0.183, "highest_NQR_line_MHz": 0.039}, "Sn": {"Vzz_1e21_V_per_m2": -3.23, "asymmetry": 0.0}, "I": {"Vzz_1e21_V_per_m2": 59.0, "asymmetry": 0.0, "isotope": "127I", "quadrupole_coupling_size_MHz": 981, "highest_NQR_line_MHz": 294}, "Cl": {"Vzz_1e21_V_per_m2": 15.7, "asymmetry": 0.11, "Vzz_axis": "at right angles to c (towards a neighbouring Sn)", "isotope": "35Cl", "quadrupole_coupling_size_MHz": 31.1, "highest_NQR_line_MHz": 15.6}}}, "ground_state": {"method": "r²SCAN+rVV10", "program": "dft", "energy_above_hull_meV_per_atom": 19, "magnetic_order": "none"}, "notes_on_the_results": {"notes": ["Among the atoms of Cl, Vzz lies along 2 different directions.", "By Löwdin's projections, Cl's p orbital along the axis of Vzz holds 1.62 electrons, and the two across it 1.90 each on average. These counts move charge from anions to cations, so they compare only between sites with like neighbours, and to about 0.03 electron. In our tests such counts followed large changes of a gradient, but not always those of about 10%."]}, "run_times": {"this_property": ["r²SCAN+rVV10 single point with electric field gradients (9 atoms, 5×5×5 k-mesh): 23 s on 4 vCPUs (Intel Xeon).", "r²SCAN+rVV10 single point (9 atoms, 5×5×5 k-mesh): 21 s on 4 vCPUs (Intel Xeon).", "Together these used 2.9 vCPU-minutes."]}}